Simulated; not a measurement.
{"formula": "La3OsO8", "space_group": "P-1", "property": "band gap", "method": {"name": "HSE06, without phonons or spin–orbit coupling", "program": "dft", "known_error": "In our one test on a magnet of a 4d or 5d metal HSE06's gap was about 2 eV wider than the measured one, and in 44 magnetic insulators of 3d metals it missed by 0.7 eV on average."}, "notes": ["Spin–orbit coupling, which is left out, may change this gap.", "An atomic sphere holds only a third to three quarters of a 4d or 5d ion's spin.", "Coordinates of k are in the reciprocal axes of the conventional cell.", "The remaining notes are on the crystal's structure and ground state.", "The magnetic orders were compared without spin–orbit coupling, which is strong on Os, and can change which is lowest.", "r²SCAN can choose the wrong magnetic order, or give one to a crystal that really has none."], "caution": "Some of these results are doubtful; see the notes after them.", "structure": {"cell": {"a": 6.232, "b": 7.548, "c": 7.618, "alpha": 110.39, "beta": 90.19, "gamma": 93.17}, "sites": [["La", "2i", 0.2017, 0.106, 0.3384], ["La", "2i", 0.2725, 0.609, 0.3975], ["La", "2i", 0.2725, 0.6542, 0.8933], ["Os", "2i", 0.2594, 0.1784, 0.8203], ["O", "2i", 0.0076, 0.6473, 0.6713], ["O", "2i", 0.0292, 0.7587, 0.1829], ["O", "2i", 0.1997, 0.9666, 0.5916], ["O", "2i", 0.2275, 0.0257, 0.9547], ["O", "2i", 0.307, 0.3275, 0.6642], ["O", "2i", 0.3128, 0.4002, 0.0327], ["O", "2i", 0.4397, 0.8443, 0.2058], ["O", "2i", 0.49, 0.323, 0.3357]], "relaxed_in": "r²SCAN", "starting_structure": "a guess, made by putting other elements into another crystal's structure, and relaxing or resizing it with learned potentials"}, "values": {"band_gap_eV": 1.43, "gap_type": "indirect, but nearly direct", "valence_top_at": "zone-boundary point k = (0, 0, 0.5)", "conduction_bottom_at": "zone-boundary point k = (0.5, 0, 0)", "least_direct_gap_eV": 1.44, "least_direct_gap_at": "zone-boundary point k = (0.5, 0, 0)", "band_gap_with_spin_orbit_eV": null, "sizes_of_the_largest_moments_within_atomic_spheres_μB": {"Os": 0.39}}, "ground_state": {"method": "r²SCAN", "program": "dft", "energy_above_hull_meV_per_atom": 0, "band_gap_eV": 0.29, "band_gap_with_spin_orbit_eV": 0.25, "magnetic_order": "antiferromagnetic"}, "notes_on_the_results": {"notes": ["HSE06 can hold up moments and open a false gap in a compound of a 4d or 5d metal that is really a metal, as many ruthenates and molybdates are.", "HSE06 with spin–orbit coupling isn't set up here for magnets. The change that the coupling makes in r²SCAN would leave a gap of 1.39 eV, but what it does to this partly filled shell there needn't hold in HSE06.", "The remaining notes are on the crystal's structure and ground state.", "Learned potentials relaxed some other structures of this formula and put them higher, and DFT didn't calculate them, so one may still be lower."]}, "run_times": {"this_property": ["HSE06 single point with band energies, 2 runs (24 atoms, 24 k-points, spin-polarised): 75 s (bands at 7 k-points) and 4.4 min (bands at 5 k-points) on 16 vCPUs."]}}